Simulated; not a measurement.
{"material": "amorphous SiO₂/largely crystalline HfO₂ with an oxide layer of 75% Ti and 25% Y", "family": "dipole layers between amorphous silica and largely crystalline hafnia", "design": {"dopant": "Ti", "codopant": "Y", "share": 25}, "added_cations_1e14_per_cm2": {"Ti": 5.44, "Y": 1.81}, "method": "Learned potentials made this structure. NEP89 quenched the two films, and PET-MAD relaxed them, and then, with every mass set to 25 u, melted the middle of the stack at 5000 K, held it at 3200 K for 4.5 ps, cooled it to 1400 K in 9 ps and then to 100 K, and relaxed it. r²SCAN at 500 eV (PAW, Γ point, dipole correction) then relaxed it for up to 12 steps, towards 0.12 eV/Å. Atoms tagged 0 stayed where the potentials put them, and those tagged 2 moved as one body. The undoped stacks' and crystalline oxides' values were calculated beforehand in the DFT code, with the same PAW files. A threshold shift is the vacuum step of a blank, which is the same stack with a layer of HfO₂, less this stack's.", "check_against_measurements": "This method missed its check: for six elements, differences between mean shifts were 0.32 V off, where 0.25 was allowed and predicting no change gives 0.44. That supports a large change's direction, and not its size. The other quantities are unchecked. Measured with Ti alone, in other stacks: about +0.25 V for 1 nm of its oxide (Maeng et al., Applied Physics Letters 96, 082905, 2010). Measured with Y alone, in other stacks: −0.14 V for 0.1 nm of its oxide, and −0.22 V for 0.7 nm (Zheng et al., IEEE Transactions on Electron Devices, 2022).", "limits": "There is no silicon channel, gate metal or fixed charge, and the layer was put at the interface by hand. The potentials have no explicit long-range electrostatics. PET-MAD's energies favour large dipoles more than r²SCAN's do, so it probably exaggerates differences between layers. The slab's free faces can set its gap. The melt's height is fixed by an assumed volume for each oxide, which the added thickness mostly repeats.", "note": "This is one small glass. Its step scatters from glass to glass by 0.6 to 1.2 V, depending on the layer, so only the mean of many is a prediction. A state's shares are as the DFT code divides it among the atoms, and another division would give other shares.", "zero_of_the_shifts": "The blank only adds HfO₂ to HfO₂, which should shift nothing, yet its vacuum step lies 0.26 ± 0.05 V from that of the stack with no layer, for an unknown cause. So the zero of these shifts is unsure by about that much, and those from the blank were mostly more negative than the measured ones. This layer's mean shift is negative from the blank and positive from the stack with no layer, so the calculation doesn't show which way it moves a threshold.", "threshold_shift_of_all_cells_V": {"mean": -0.105, "standard_error": 0.063, "cells": 127, "mean_from_the_stack_with_no_layer": 0.158}, "r2SCAN": {"vacuum_step_hafnia_less_silica_eV": -1.152, "slab_gap_eV": 3.603, "highest_filled_state_shares": {"Si": 0.0, "O": 0.95, "Hf": 0.05, "Ti": 0.0, "Y": 0.0}, "lowest_empty_state_shares": {"Si": 0.0, "O": 0.2, "Hf": 0.05, "Ti": 0.75, "Y": 0.0}, "threshold_shift_V": -0.253, "largest_force_left_eV_per_angstrom": 0.073, "dopants": {"Ti": {"effective_coordination_number": 3.86, "oxygen_bond_angstrom": 1.815, "share_of_its_oxygens_on_Si": 0.38, "share_of_its_oxygens_on_Hf": 0.38}, "Y": {"effective_coordination_number": 4.56, "oxygen_bond_angstrom": 2.207, "share_of_its_oxygens_on_Si": 0.5, "share_of_its_oxygens_on_Hf": 0.4}}, "Si_O_Si_bridges": 42, "oxygens_on_one_Si": 11, "O_O_bonds": 0}, "structure_from_the_learned_potentials": {"cell_angstrom": [10.5, 10.5, 29.0], "elements": "Si O Si O O Si Si O Si O O O O Si O Si O O O O Si O Si O O Si Si Si O O O O Si O O Si O O O Si O O O Si O Si O O O O O O O Si Si O O O O O O O Si Si Si O Si O O Si O O O Hf O O O Hf Hf O Hf O O O O O O O O O O Hf O O O Hf O O O Hf O O O O O Hf O O O Hf O Hf O Hf Hf O Hf O O O O O Hf Hf O Hf Hf O O O Hf O Hf Hf O O Hf O O O Hf O Hf Hf O O Ti O O O Y Ti O O Ti O O Ti O O Y O Ti O Ti O O", "tags": "00001100011011111111101000011110101011010100110101001100111000000000110012211121221212212221111111212211222122122122121112221111221221122122211111111111111111111111111", "positions_angstrom": [[4.75, 7.036, 8.642], [2.42, 5.132, 5.896], [0.911, 1.338, 6.161], [9.968, 1.146, 5.392], [8.514, 1.018, 11.943], [7.068, 5.408, 9.257], [4.015, 5.354, 6.274], [6.361, 6.863, 8.852], [9.177, 10.267, 5.825], [9.987, 7.83, 9.624], [7.337, 4.978, 13.322], [8.077, 5.046, 7.995], [0.518, 6.751, 11.706], [4.331, 0.912, 11.046], [5.938, 4.378, 9.825], [9.956, 7.863, 11.235], [3.171, 4.826, 10.167], [7.217, 9.327, 11.488], [4.544, 0.892, 9.429], [1.915, 8.716, 9.796], [1.82, 4.806, 9.328], [4.184, 5.686, 7.883], [3.137, 8.514, 10.887], [8.884, 2.545, 8.107], [4.571, 6.675, 5.486], [6.017, 2.934, 6.249], [1.333, 4.062, 6.49], [7.158, 0.443, 11.249], [2.746, 7.86, 12.312], [9.185, 5.73, 18.433], [3.595, 10.015, 11.334], [9.097, 10.41, 7.465], [0.618, 5.139, 11.893], [2.568, 8.235, 5.505], [3.704, 2.34, 11.385], [8.727, 3.839, 7.134], [10.131, 9.358, 11.777], [7.108, 0.954, 9.698], [7.56, 3.459, 6.044], [8.257, 5.526, 12.157], [10.188, 4.301, 6.497], [1.163, 2.141, 17.807], [1.618, 2.688, 5.655], [0.97, 7.788, 8.858], [1.524, 6.297, 8.825], [9.984, 0.469, 11.432], [4.386, 8.223, 7.582], [1.757, 4.804, 12.955], [6.209, 0.022, 7.501], [9.92, 0.656, 9.843], [0.701, 8.116, 7.323], [10.209, 9.089, 5.305], [0.694, 4.413, 10.452], [1.91, 4.204, 14.476], [6.171, 10.5, 5.871], [0.667, 1.459, 7.761], [8.047, 5.476, 10.572], [2.236, 2.636, 14.339], [4.191, 7.556, 10.084], [5.818, 1.536, 5.41], [7.659, 10.104, 5.295], [1.819, 3.884, 8.011], [4.148, 8.184, 5.959], [5.887, 1.155, 8.611], [1.2, 8.951, 6.019], [4.926, 4.071, 5.857], [9.696, 1.158, 8.351], [5.078, 9.391, 5.37], [8.598, 7.26, 12.153], [7.436, 8.423, 12.833], [1.77, 10.483, 6.031], [5.759, 2.565, 7.82], [4.179, 4.299, 19.932], [4.343, 2.543, 23.281], [0.343, 9.546, 21.692], [3.797, 2.853, 17.744], [5.756, 0.934, 11.878], [5.582, 9.573, 19.502], [7.009, 7.792, 22.178], [1.794, 9.537, 18.096], [4.346, 6.041, 23.279], [3.2, 0.793, 23.702], [8.932, 2.988, 18.863], [5.642, 7.791, 23.65], [1.149, 6.574, 17.734], [0.345, 6.045, 21.692], [5.593, 9.545, 21.694], [6.218, 7.55, 13.303], [0.39, 4.292, 23.647], [8.119, 2.542, 21.889], [8.121, 6.043, 21.887], [10.262, 6.33, 16.227], [6.777, 7.838, 20.093], [6.113, 9.734, 15.512], [3.601, 8.021, 15.099], [5.278, 5.911, 19.641], [9.619, 8.002, 19.569], [8.726, 0.26, 16.427], [8.449, 4.293, 23.7], [0.278, 6.132, 19.564], [5.59, 2.544, 21.694], [3.201, 7.794, 23.701], [5.671, 4.572, 16.178], [1.615, 7.723, 20.03], [0.34, 2.542, 21.689], [9.595, 2.542, 23.277], [3.199, 4.293, 23.705], [1.549, 0.83, 20.068], [5.641, 4.292, 23.65], [9.597, 9.542, 23.28], [6.764, 0.771, 19.99], [9.594, 6.042, 23.277], [0.393, 0.794, 23.649], [7.666, 4.288, 17.745], [1.758, 4.293, 22.176], [2.871, 9.544, 21.89], [2.749, 1.007, 17.932], [5.593, 6.042, 21.693], [7.142, 9.478, 18.066], [6.741, 4.349, 19.983], [1.05, 4.309, 19.944], [8.451, 0.795, 23.704], [4.345, 9.543, 23.279], [7.008, 0.793, 22.179], [6.414, 2.581, 18.102], [0.401, 9.613, 19.59], [7.981, 7.59, 18.47], [8.593, 5.225, 16.022], [2.868, 2.544, 21.891], [2.872, 6.042, 21.89], [5.187, 2.62, 19.622], [5.641, 0.794, 23.651], [1.758, 0.792, 22.175], [2.9, 7.749, 18.358], [4.446, 9.005, 17.68], [8.12, 9.543, 21.896], [1.76, 7.793, 22.176], [4.256, 7.788, 19.817], [8.451, 7.79, 23.704], [0.392, 7.794, 23.648], [7.007, 4.293, 22.176], [10.15, 1.698, 14.507], [7.998, 1.243, 18.072], [0.24, 2.452, 19.495], [8.854, 7.887, 16.585], [4.25, 0.729, 19.336], [7.918, 9.388, 15.806], [3.187, 4.906, 15.228], [1.673, 9.929, 14.145], [3.426, 0.485, 16.125], [8.968, 3.514, 14.727], [4.044, 4.428, 16.854], [0.71, 7.285, 14.763], [8.273, 9.147, 13.989], [4.404, 9.508, 15.918], [6.621, 6.147, 18.07], [3.868, 5.977, 17.891], [1.16, 1.216, 13.883], [8.161, 2.721, 16.488], [9.658, 4.743, 12.535], [5.373, 5.793, 14.215], [9.592, 0.533, 19.187], [2.089, 8.221, 14.02], [4.696, 4.79, 12.517], [4.508, 3.998, 11.004], [0.519, 4.544, 15.275], [0.722, 1.23, 12.077]]}, "structure_after_r2SCAN": {"cell_angstrom": [10.5, 10.5, 29.0], "elements": "Si O Si O O Si Si O Si O O O O Si O Si O O O O Si O Si O O Si Si Si O O O O Si O O Si O O O Si O O O Si O Si O O O O O O O Si Si O O O O O O O Si Si Si O Si O O Si O O O Hf O O O Hf Hf O Hf O O O O O O O O O O Hf O O O Hf O O O Hf O O O O O Hf O O O Hf O Hf O Hf Hf O Hf O O O O O Hf Hf O Hf Hf O O O Hf O Hf Hf O O Hf O O O Hf O Hf Hf O O Ti O O O Y Ti O O Ti O O Ti O O Y O Ti O Ti O O", "tags": "00001100011011111111101000011110101011010100110101001100111000000000110012211121221212212221111111212211222122122122121112221111221221122122211111111111111111111111111", "positions_angstrom": [[4.75, 7.036, 8.642], [2.42, 5.132, 5.896], [0.911, 1.338, 6.161], [9.968, 1.146, 5.392], [8.528, 1.096, 11.921], [7.084, 5.424, 9.252], [4.015, 5.354, 6.274], [6.361, 6.863, 8.852], [9.177, 10.267, 5.825], [9.983, 7.895, 9.605], [7.358, 5.07, 13.254], [8.077, 5.046, 7.995], [0.544, 6.844, 11.644], [4.333, 0.938, 11.035], [5.983, 4.379, 9.84], [9.972, 7.956, 11.216], [3.198, 4.84, 10.142], [7.236, 9.394, 11.45], [4.542, 0.9, 9.42], [1.931, 8.717, 9.783], [1.833, 4.811, 9.325], [4.184, 5.686, 7.883], [3.15, 8.533, 10.879], [8.884, 2.545, 8.107], [4.571, 6.675, 5.486], [6.017, 2.934, 6.249], [1.333, 4.062, 6.49], [7.176, 0.509, 11.232], [2.786, 7.91, 12.324], [9.37, 6.06, 18.247], [3.614, 10.033, 11.318], [9.097, 10.41, 7.465], [0.65, 5.245, 11.863], [2.568, 8.235, 5.505], [3.691, 2.355, 11.385], [8.727, 3.839, 7.134], [10.164, 9.438, 11.774], [7.117, 0.997, 9.68], [7.56, 3.459, 6.044], [8.29, 5.636, 12.111], [10.188, 4.301, 6.497], [1.325, 2.484, 17.643], [1.618, 2.688, 5.655], [0.97, 7.788, 8.858], [1.514, 6.296, 8.816], [10.002, 0.545, 11.423], [4.386, 8.223, 7.582], [1.799, 4.945, 12.915], [6.209, 0.022, 7.501], [9.906, 0.647, 9.831], [0.701, 8.116, 7.323], [10.209, 9.089, 5.305], [0.713, 4.448, 10.459], [1.964, 4.39, 14.446], [6.171, 10.5, 5.871], [0.667, 1.459, 7.761], [8.09, 5.562, 10.534], [2.285, 2.825, 14.309], [4.197, 7.557, 10.085], [5.818, 1.536, 5.41], [7.659, 10.104, 5.295], [1.819, 3.884, 8.011], [4.148, 8.184, 5.959], [5.887, 1.155, 8.611], [1.2, 8.951, 6.019], [4.926, 4.071, 5.857], [9.696, 1.158, 8.351], [5.078, 9.391, 5.37], [8.615, 7.357, 12.135], [7.47, 8.537, 12.822], [1.77, 10.483, 6.031], [5.759, 2.565, 7.82], [4.367, 4.661, 19.772], [4.539, 2.897, 23.112], [0.539, 9.901, 21.524], [3.934, 3.146, 17.701], [5.768, 0.992, 11.854], [5.734, 9.904, 19.339], [7.205, 8.147, 22.009], [1.919, 9.871, 17.92], [4.542, 6.396, 23.111], [3.396, 1.148, 23.534], [9.097, 3.319, 18.729], [5.838, 8.145, 23.482], [1.314, 6.904, 17.564], [0.541, 6.399, 21.524], [5.79, 9.9, 21.526], [6.244, 7.684, 13.311], [0.586, 4.647, 23.479], [8.315, 2.897, 21.72], [8.318, 6.397, 21.719], [10.325, 6.562, 16.139], [6.944, 8.18, 19.934], [6.21, 10.097, 15.353], [3.578, 8.323, 15.174], [5.449, 6.279, 19.481], [9.795, 8.332, 19.412], [8.874, 0.537, 16.298], [8.646, 4.647, 23.532], [0.47, 6.48, 19.389], [5.787, 2.898, 21.525], [3.398, 8.148, 23.533], [5.725, 4.817, 16.114], [1.802, 8.069, 19.854], [0.536, 2.896, 21.521], [9.791, 2.896, 23.108], [3.395, 4.648, 23.536], [1.727, 1.17, 19.889], [5.837, 4.646, 23.481], [9.794, 9.896, 23.112], [6.95, 1.083, 19.821], [9.79, 6.396, 23.109], [0.589, 1.148, 23.481], [7.796, 4.592, 17.643], [1.954, 4.647, 22.008], [3.068, 9.898, 21.722], [2.885, 1.312, 17.815], [5.79, 6.397, 21.524], [7.277, 9.769, 17.875], [6.931, 4.72, 19.811], [1.225, 4.652, 19.762], [8.648, 1.149, 23.536], [4.541, 9.897, 23.11], [7.204, 1.147, 22.01], [6.558, 2.897, 17.991], [0.563, 9.944, 19.434], [8.149, 7.907, 18.328], [8.644, 5.497, 15.875], [3.065, 2.898, 21.723], [3.068, 6.396, 21.722], [5.318, 2.942, 19.484], [5.838, 1.149, 23.483], [1.954, 1.146, 22.007], [3.058, 8.099, 18.161], [4.586, 9.405, 17.54], [8.316, 9.898, 21.728], [1.956, 8.147, 22.008], [4.418, 8.147, 19.638], [8.647, 8.144, 23.535], [0.588, 8.148, 23.48], [7.204, 4.647, 22.008], [10.195, 1.903, 14.374], [8.156, 1.552, 17.953], [0.409, 2.798, 19.332], [8.982, 8.174, 16.452], [4.404, 1.046, 19.229], [8.006, 9.68, 15.739], [3.246, 5.123, 15.164], [1.709, 10.133, 14.082], [3.555, 0.85, 15.987], [9.032, 3.729, 14.636], [4.111, 4.723, 16.812], [0.741, 7.479, 14.636], [8.328, 9.298, 13.924], [4.504, 9.863, 15.772], [6.782, 6.484, 17.909], [4.023, 6.328, 17.761], [1.214, 1.417, 13.789], [8.277, 2.989, 16.402], [9.689, 4.869, 12.509], [5.425, 5.886, 14.134], [9.766, 0.868, 19.037], [2.137, 8.423, 14.002], [4.708, 4.816, 12.482], [4.524, 3.998, 10.989], [0.587, 4.75, 15.246], [0.753, 1.343, 11.987]]}, "run_times": ["melt and quench of 2 cells with the learned potential PET-MAD, 64 runs (167 atoms): 3,027 to 7,310 s each on 4 vCPUs (AMD EPYC, Intel Xeon).", "r²SCAN relaxation, 128 runs (167 atoms): 113 to 884 s each on 16 vCPUs (AMD EPYC, Intel Xeon).", "HSE06 single point, 4 runs (167 atoms): 478 to 940 s each on 16 vCPUs (AMD EPYC, Intel Xeon)."]}